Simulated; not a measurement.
{"formula": "Ca3ZnGe5O14", "space_group": "P321", "property": "Seebeck coefficient against doping and temperature", "of": {"carriers": "holes"}, "method": {"name": "Boltzmann equation at a constant relaxation time, on HSE06's bands with spin–orbit coupling, as our own script fitted them to its levels and r²SCAN's", "program": "The DFT code and BoltzTraP2 26.3.1", "known_error": "In our only tests with gaps over 1 eV in r²SCAN, on three oxides and TiCoSb, whose gaps reach 2.2 eV, it fell short of all 14 measured coefficients, typically by a third."}, "notes": ["BoltzTraP2 interpolated the bands from 102 k-points that symmetry leaves distinct, and misses further points near the edges by about 1 meV.", "Each mass is that of one parabolic band with as many holes and the same conductivity or Seebeck coefficient.", "While one sign of carrier conducts, the coefficient depends on how the relaxation time changes with energy, and not on its length. The second set of values has scattering in proportion to the density of states, which in doped crystals missed measurements by more, nearly always falling short, and sometimes had the wrong sign.", "Doping only moves the Fermi level in the static crystal's bands, which is crude at 10²¹ per cm³. Phonon drag and polarons are left out, and whether the crystal can be so doped or so heated isn't calculated.", "The remaining notes are on the crystal's structure and ground state.", "The gap in r²SCAN is typically 20 to 30% too narrow, by our tests."], "caution": "Some of these results are doubtful; see the notes after them.", "structure": {"cell": {"a": 8.013, "c": 5.071}, "sites": [["Ca", "3e", 0.4138, 0, 0], ["Zn", "1a", 0, 0, 0], ["Ge", "2d", "1/3", "2/3", 0.5229], ["Ge", "3f", 0.7598, 0, 0.5], ["O", "2d", "1/3", "2/3", 0.1864], ["O", "6g", 0.0845, 0.2318, 0.258], ["O", "6g", 0.1434, 0.6797, 0.6848]], "relaxed_in": "r²SCAN", "starting_structure": "a calculated one from the Alexandria database"}, "values": {"net_doping_per_cm3": [1e+18, 1e+19, 1e+20, 1e+21], "seebeck_coefficient_microvolt_per_K": {"300 K": [777, 579, 380, 175], "600 K": [805, 606, 408, 204], "900 K": [817, 618, 420, 217]}, "seebeck_coefficient_with_scattering_by_density_of_states_microvolt_per_K": {"300 K": [798, 600, 402, 203], "600 K": [823, 624, 426, 221], "900 K": [827, 629, 430, 226]}, "seebeck_coefficient_by_axis_microvolt_per_K": {"a": {"300 K": [714, 516, 317, 117], "600 K": [769, 571, 372, 175], "900 K": [843, 645, 448, 260]}, "c": {"300 K": [779, 581, 382, 177], "600 K": [806, 607, 408, 205], "900 K": [816, 618, 419, 216]}}, "conductivity_over_relaxation_time_1e18_per_ohm_m_s": {"300 K": [0.0051, 0.051, 0.51, 4.9], "600 K": [0.0043, 0.043, 0.43, 4.2], "900 K": [0.0036, 0.036, 0.36, 3.5]}, "conductivity_over_relaxation_time_by_axis_1e18_per_ohm_m_s": {"a": {"300 K": [0.00023, 0.0022, 0.022, 0.16], "600 K": [0.00013, 0.0013, 0.012, 0.11], "900 K": [0.0001, 0.001, 0.01, 0.094]}, "c": {"300 K": [0.015, 0.15, 1.5, 14], "600 K": [0.013, 0.13, 1.3, 12], "900 K": [0.011, 0.11, 1.1, 10]}}, "fermi_level_below_the_valence_band_top_eV": {"300 K": [-0.18, -0.12, -0.06, 0.01], "600 K": [-0.4, -0.28, -0.16, -0.03], "900 K": [-0.63, -0.45, -0.27, -0.08]}, "conductivity_mass_in_electron_masses": {"300 K": [5.5, 5.5, 5.6, 5.8], "600 K": [6.5, 6.5, 6.5, 6.8], "900 K": [7.7, 7.7, 7.8, 8.1]}, "seebeck_mass_in_electron_masses": {"300 K": [9.0, 9.0, 8.9, 7.7], "600 K": [5.6, 5.6, 5.5, 5.0], "900 K": [4.1, 4.1, 4.0, 3.7]}, "highest_power_factor_over_relaxation_time_1e10_W_per_m_K2_s": {"300 K": 15, "600 K": 17, "900 K": 16}, "doping_at_that_power_factor_per_cm3": {"300 K": 9e+20, "600 K": 1e+21, "900 K": 1e+21}, "seebeck_coefficient_at_that_power_factor_microvolt_per_K": {"300 K": 190, "600 K": 204, "900 K": 217}, "gap_of_these_bands_eV": 4.53}, "ground_state": {"method": "r²SCAN", "program": "dft", "energy_above_hull_meV_per_atom": 25, "magnetic_order": "none"}, "notes_on_the_results": {"notes": ["The holes are so heavy that they may hop rather than move in bands, which the calculation assumes.", "The bands are r²SCAN's, corrected by a fit to HSE06's own levels at 36 k-points. Near the edges the fit misses a point that is left out of it by about 2 meV, on average.", "The bands have a gap of 4.53 eV, against a gap of 3.26 eV in r²SCAN with spin–orbit coupling.", "Within 0.3 eV of their top, the valence bands have maxima at a point near k = (0, 0, 0.17) (2 valleys). Here k is in the reciprocal axes of the conventional cell. Valleys with a barrier of under 15 meV between them count as one.", "The values without an axis are for grains of all orientations side by side. It can conduct under 5% as well in the plane of a and b as it does at best, so the coefficient there is of little use.", "The highest power factor is sought among the dopings of 10¹⁷ to 10²¹ per cm³ that give the coefficient the carriers' own sign, and leave the Fermi level within 0.5 eV of the gap. At 600 and 900 K it is still rising at one of those limits."]}, "run_times": {"this_property": ["r²SCAN+SOC single point with band energies, 5 runs (23 atoms, 36 k-points): from 32 s (bands at 12 k-points) to 75 s (bands at 55 k-points) on 16 vCPUs (Intel Xeon), summing to 4.5 min.", "Gaussian-process model of a hybrid's correction to the bands, 3 runs: 1 to 3 s each on 4 vCPUs (AMD EPYC), summing to 5 s.", "HSE06+SOC single point with band energies, 4 runs (23 atoms, 16 k-points, light settings): from 2.8 min (bands at 6 k-points) to 5.9 min (bands at 9 k-points) on 32 vCPUs, summing to 18 min.", "BoltzTraP2, band interpolation and Boltzmann transport (23 atoms, 16 bands, 102 irreducible k-points): 6 s on 4 vCPUs (AMD EPYC).", "BoltzTraP2, band interpolation and search for valleys (23 atoms, 16 bands, 102 irreducible k-points): 3 s on 4 vCPUs (AMD EPYC).", "Together these used 11 vCPU-hours."]}}